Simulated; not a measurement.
{"formula": "LaMg9Zn3", "space_group": "C2/m", "property": "orbital make-up of the electronic states", "method": {"name": "r²SCAN, with Löwdin's projections of the states", "program": "our DFT code", "known_error": "In our tests on 61 crystals, our DFT code and VASP agreed within 0.05 eV on a centre and 1 point on a share nine times in ten, but another choice of orbitals often changes a share by 10 to 60% of itself, and typically moves a centre by 0.1 eV, or by 0.3 for an early metal's d and 0.7 for a metal's p."}, "notes": ["Our DFT code projects the states on free atoms' orbitals, made orthogonal by Löwdin's method, and our own script averages over energy, so counts and shares are approximate.", "A shell's centre is the mean energy of the middle 80% of its filled states, over all its element's atoms, and its marks are the means around their 10% and 90% points. Its count includes its share of the bonds, so a formally empty shell has one too.", "In our tests against measurement (in arXiv:1505.05245 and arXiv:2007.11150), r²SCAN put the d states of Zn and Cd 1.6 to 3.2 eV too high.", "Energies are from the Fermi level, and states are counted down to −12 eV, or −17 for La 5d and Zn 3d. A shell may have gaps between its marks, so its centre is a mean and needn't be a level. Weight in a distant band can pull a mark far out, and the centre too.", "Densities of states are of both spins, and are converged to about 5%, except beside narrow peaks and in dips. Those at the Fermi level are averaged over about 0.1 eV, so beside a steep edge they take in its tail.", "The d shell of La is wide enough to take in part of the neighbours' states, so its weight in the filled states and at the Fermi level can be too high.", "The f shell of La is empty in the free atom, so its count is mixed in from other states, and its weight in the filled states and at the Fermi level depends much on the projection."], "caution": "Some of these results are doubtful; see the notes after them.", "structure": {"cell": {"a": 5.581, "b": 14.054, "c": 7.531, "beta": 110.98}, "sites": [["La", "2a", 0, 0, 0], ["Mg", "2c", 0, 0, 0.5], ["Mg", "8j", 0.0986, 0.39, 0.2113], ["Mg", "8j", 0.172, 0.178, 0.3428], ["Zn", "2d", 0, 0.5, 0.5], ["Zn", "4e", 0.25, 0.25, 0]], "relaxed_in": "r²SCAN", "starting_structure": "a calculated one from the Alexandria database"}, "values": {"filled_shells": {"La 5d": {"electrons_per_atom": 3.4, "centre_eV": -1.36, "lower_mark_eV": -3.9, "upper_mark_eV": -0.3}, "La 4f": {"electrons_per_atom": 0.1, "centre_eV": -0.97, "lower_mark_eV": -3.1, "upper_mark_eV": -0.1}, "Zn 3d": {"electrons_per_atom": 10.0, "centre_eV": -7.46, "lower_mark_eV": -7.7, "upper_mark_eV": -7.3}}, "states_at_the_fermi_level_per_eV_per_atom": 0.33, "mean_states_per_eV_per_atom_in_ranges_from_the_fermi_level": {"−1.5 to 0 eV": 0.44, "−0.3 to 0 eV": 0.37, "0 to 0.3 eV": 0.32, "0 to 1.5 eV": 0.41}, "shares_at_the_fermi_level_percent": {"La 5d": 23, "La 4f": 2, "the rest": 75}, "states_at_the_fermi_level_per_eV_per_atom_of_its_element": {"La 5d": 0.99, "La 4f": 0.092, "Zn 3d": 0.004}}, "ground_state": {"method": "r²SCAN", "program": "our DFT code", "energy_above_hull_meV_per_atom": 1, "magnetic_order": "none"}, "notes_on_the_results": {"notes": ["Within 1.5 eV of the Fermi level the density of states, per eV and atom and averaged over about 0.1 eV, is highest (0.71) at the upper end of that range. Within 1.5 eV of the Fermi level it is lowest (0.32) at +0.20 eV.", "The rest of the states lies in shells that aren't named, such as most elements' outer s, or in no orbital, as between the atoms. At the Fermi level it is so large that the named shells are a poor description. Most metals' empty p shells aren't projected on, so their neighbours' counts and shares take in part of that weight."]}, "run_times": {"this_property": ["Our DFT code, r²SCAN single point with density of states (13 atoms, 245 k-points, 1,960-point k-mesh for the density of states): 62 s on 16 vCPUs (AMD EPYC)."]}}